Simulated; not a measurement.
{"formula": "Sc6Cu5In", "space_group": "Cmmm", "property": "optical response and colour of a metal", "method": {"name": "r²SCAN", "program": "our DFT code", "known_error": "In our tests on 21 metals, its reflectance near 633 nm missed the measured one by 4 percentage points in the median, but by 19 to 28 in copper, TiN and AuAl₂, and in an earlier test by 38 in VN."}, "notes": ["The spectrum is that of independent particles, without local fields or spin–orbit coupling. The free electrons' damping isn't calculated, but taken as 0.1 eV. The transitions between bands are smeared by 0.1 eV, and their lifetimes, which would smooth peaks and dips, are left out.", "A reflectance is a flat surface's at normal incidence, and the colour is that of its mirror reflection in daylight. They and ε are means over polarisations. The film is free-standing and has that mean ε, and the sunlight is AM1.5G. The sphere is far smaller than the wavelength, and a value for a range is a mean over photon energy. The dip is the lowest clear local minimum from 390 to 750 nm, and its place is only rough.", "r²SCAN puts the filled d bands of Cu too high, so any transitions from them begin too low, in a true metal by some tenths of an eV.", "The lowest plasmon is taken as the first energy at which ε₁ rises through zero with an ε₂ under 2, or under 5 if that zero is sharp. The strongest peak of energy loss can lie far higher. Over 8 eV ε₁ often grazes zero, so the plasmon can be many eV wide, and another zero could have counted. Its energy hasn't been tested against measurement."], "values": {"unscreened_plasma_energy_of_free_electrons_eV": 3.91, "least_unscreened_plasma_energy_over_polarisations_eV": 3.66, "polarisation_of_plasmon_and_onset": "along a", "lowest_plasmon_eV": 12.91, "interband_onset_eV": null, "reflectance_percent": {"450 nm": 37, "550 nm": 38, "633 nm": 43, "650 nm": 44}, "permittivity_at_633_nm": {"ε1": -0.58, "ε2": 9.5}, "dip_in_reflectance": {"wavelength_nm": 500, "reflectance_percent": 35}, "interband_ε2": {"0.5 eV": 74, "0.75 eV": 26, "1 eV": 13, "1.25 eV": 10, "1.5 eV": 10, "2 eV": 9.2, "3 eV": 9.3, "5 eV": 10}, "plasmonic_quality_−ε1/ε2_at_633_nm": 0.06, "colour_CIELAB": {"L*": 69, "a*": 4, "b*": 3, "C*": 5}, "sunlight_absorbed_by_an_opaque_piece_percent": 45, "daylight_through_a_10_nm_film_percent": 44, "width_of_hyperbolic_range_eV": 0.0, "absorption_of_a_small_sphere_in_water_um2_per_um3": {"400 to 700 nm": 22, "700 to 1350 nm": 10}, "mean_interband_ε2_from_800_to_2500_nm": 21}, "structure": {"cell": {"a": 4.625, "b": 13.939, "c": 6.672}, "sites": [["Sc", "4k", 0, 0, 0.2316], ["Sc", "8n", 0, 0.3269, 0.2424], ["Cu", "2b", 0.5, 0, 0], ["Cu", "4i", 0, 0.1653, 0], ["Cu", "4j", 0, 0.1593, 0.5], ["In", "2c", 0.5, 0, 0.5]], "relaxed_in": "r²SCAN", "starting_structure": "a calculated one from the Alexandria database"}, "ground_state": {"method": "r²SCAN", "program": "our DFT code", "energy_above_hull_meV_per_atom": 31, "magnetic_order": "none"}, "repeats": [{"of": "a metal's optical spectrum", "report": ["Where the record gives no value, any figure that this repeat has for it isn't a value either.", "Optical spectrum by independent particles, in VASP with r²SCAN, on the structure that r²SCAN relaxed in our DFT code, without local fields or spin–orbit coupling. It takes from our DFT code what the highest bands add to ε₁. The free electrons' damping isn't calculated, but taken as 0.1 eV. VASP smears the transitions by 0.25 eV, against 0.1 in our DFT code, so more of the lowest ones' absorption can show at 0.5 eV.", "The free electrons' plasma energy is 3.66 eV (3.8 along a, 3.7 along b and 3.4 along c). The plasmon is given for light polarised along a, where the crystal conducts best. That polarisation's ε₁ first rises through zero at 2.10 eV, but with an ε₂ of 9.2 that is too damped to count as a plasmon. The lowest zero that is sharp, or has little loss, is the plasmon at 12.87 eV.", "The transitions between bands give a mean ε₂ of 101 at 0.5 eV, 15 at 1 eV, 9.3 at 2 eV, 9.1 at 3 eV and 10 at 5 eV. For light polarised along a, their ε₂ is already over 1 at 0.3 eV, the lowest energy that is looked at, so no onset is given. A clear window, in which it stays under 1 just above the plasmon, is looked for only where the plasmon lies under 5 eV.", "At 633 nm (1.96 eV) the mean ε is −0.80 + 9.5i, so that −ε₁/ε₂ is 0.08, and a flat surface reflects 43%, as a mean over polarisations.", "It reflects 36% at 450 nm, 39% at 550 nm and 44% at 650 nm. In daylight that is a lightness L* of 69, with a* = 3 (red is positive and green negative) and b* = 4 (yellow is positive and blue negative), for a chroma of 5.", "An opaque piece absorbs 45% of sunlight (AM1.5G), and a free film 10 nm thick, with its ε averaged over directions, would pass 43% of daylight.", "A sphere of it in water, far smaller than the wavelength, has a cross-section for absorption, in μm² for each μm³, of 22 from 400 to 700 nm and 10 from 700 to 1350 nm, as means over photon energy. It has no strong, clear peak between 0.5 and 5 eV, but rises to 45 by 5 eV. The sphere's plasmon needs ε₁ near −3.5 and a small ε₂.", "From 800 to 2500 nm the transitions between bands give a mean ε₂ of 26. Within that range their ε₂ is 101 at 0.5 eV, 31 at 0.75 eV, 15 at 1 eV, 11 at 1.25 eV and 11 at 1.5 eV.", "From 2.01 eV to 2.10 eV, ε₁ is negative for one polarisation and positive for another. But to count as hyperbolic it has to be larger in size than ε₂ in both, and no such range is 0.05 eV wide. Within that stretch it comes nearest at 2.06 eV, where ε is −0.23 + 9.2i along a, −0.35 + 9.0i along b and 0.30 + 9.7i along c.", "These values are from the mean of the spectra on several k-meshes, whose plasma energies are 3.6, 3.6 and 3.7 eV."]}], "notes_on_the_results": {"notes": ["The free electrons' plasma energy is 3.91 eV (4.1 along a, 4.0 along b and 3.7 along c). The plasmon is given for light polarised along a, where the crystal conducts best. That polarisation's ε₁ first rises through zero at 2.15 eV, but with an ε₂ of 9.2 that is too damped to count as a plasmon. The lowest zero that is sharp, or has little loss, is the plasmon at 12.91 eV.", "Up to 8 eV, the mean ε₂ of the transitions between bands has a local peak of 10 at 5.1 eV. For light polarised along a, the ε₂ of the transitions between bands is already over 1 at 0.3 eV, the lowest energy that is looked at, so no onset is given. A clear window, in which it stays under 1 just above the plasmon, is looked for only where the plasmon lies under 5 eV.", "The absorption of a small sphere of it in water has no strong, clear peak between 0.5 and 5 eV, but rises to 45 μm² per μm³ by 5 eV. The sphere's plasmon needs ε₁ near −3.5 and a small ε₂.", "From 2.00 eV to 2.15 eV, ε₁ is negative for one polarisation and positive for another, and that is the widest of several such stretches. But to count as hyperbolic it has to be larger in size than ε₂ in both, and no such range is 0.05 eV wide. Within that stretch it comes nearest at 2.05 eV, where ε is −0.20 + 9.3i along a, −0.25 + 9.1i along b and 0.31 + 9.6i along c."]}, "run_times": {"this_property": ["Our DFT code, r²SCAN single point with independent-particle optics (12 atoms, 320 k-points, 80-point k-mesh for the optics, 183 bands, k·p interpolation between the k-points): 2.2 min on 4 vCPUs (AMD EPYC)."]}}